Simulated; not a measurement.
{"formula": "CaNiPuS3", "space_group": "Cmcm", "property": "electric field gradients and quadrupole couplings", "method": {"name": "r²SCAN", "program": "our DFT code", "known_error": "In our tests on 74 crystals, none a known magnet or with a U, 83 quadrupole couplings lay typically 10% from the measured ones, but small ones can be far off, and in four salts with nearly degenerate d orbitals Fe's Mössbauer splittings were mostly 1.6 to 3 times too large."}, "notes": ["The gradients are for atoms at rest. Vzz is the tensor's principal value of largest size. A coupling is the size of eQVzz/h, for the isotope's tabulated quadrupole moment Q (Stone, IAEA, INDC(NDS)-0833, 2021). A site's number counts its element's sites in the structure's order.", "Spin–orbit coupling is left out, which can move the gradients at and beside Pu. In our tests it moved some heavy elements' by next to nothing, and Bi's in Bi₂Se₃ by over half.", "The gradient at Ni is less sure than the known error says. In our repeats of gradients over 0.3 × 10²¹ V/m² that passed our other checks, our DFT code's and VASP's sizes differed by over a quarter at 17 of 48 sites of Ni and 12 of 44 of Ir, against 4% of all others.", "The gradients are those of the magnetic state, whose order, uneven filling of the orbitals or slight distortion can give a site a gradient or an asymmetry that the structure's symmetry forbids. Where it makes a site's atoms differ, the largest is given. An NQR line leaves out the hyperfine field of that order, which would split it.", "The remaining notes are on the crystal's structure and ground state.", "A partly filled 5f shell has several states in r²SCAN, and a calculation can end in one that is up to 0.1 eV per atom above the lowest, with another gap and another ranking of the magnetic orders. In our tests, r²SCAN's volumes for metals with moments on plutonium ran from 6% too small to 10% too large.", "The ground state's moments on plutonium are the spins alone, without the orbital moments that spin–orbit coupling brings. The real moments on plutonium, and their order, may be quite different, and in many such metals they vanish.", "DFT can miss strong correlation in the 5f bands of plutonium, so the real states at the Fermi level may be quite different.", "Without a U, r²SCAN can turn an insulating sulfide or selenide with moments into a metal, as r²SCAN did GaV₄S₈ in our tests, though most such metals had no gap in HSE06 either.", "r²SCAN can give a metal moments that are too large, or that the real one lacks, and can choose the wrong order."], "caution": "Some of these results are doubtful; see the notes after them.", "values": {"sites": {"Ca": {"Vzz_1e21_V_per_m2": -1.63, "asymmetry": 0.97, "isotope": "43Ca", "quadrupole_coupling_size_MHz": 1.61, "highest_NQR_line_MHz": 0.31}, "Ni": {"Vzz_1e21_V_per_m2": -2.07, "asymmetry": 0.9, "isotope": "61Ni", "quadrupole_coupling_size_MHz": 8.13, "highest_NQR_line_MHz": 4.57}, "Pu": {"Vzz_1e21_V_per_m2": null}, "S1": {"Vzz_1e21_V_per_m2": 4.79, "asymmetry": 0.56, "Vzz_axis": "along a", "isotope": "33S", "quadrupole_coupling_size_MHz": 8.03, "highest_NQR_line_MHz": 4.22}, "S2": {"Vzz_1e21_V_per_m2": 4.59, "asymmetry": 0.05, "Vzz_axis": "towards a neighbouring Ni", "isotope": "33S", "quadrupole_coupling_size_MHz": 7.7, "highest_NQR_line_MHz": 3.85}}}, "structure": {"cell": {"a": 3.81, "b": 12.565, "c": 10.227}, "sites": [["Ca", "4c", 0, 0.2507, 0.25], ["Ni", "4c", 0, 0.5224, 0.25], ["Pu", "4a", 0, 0, 0], ["S", "4c", 0, 0.9197, 0.25], ["S", "8f", 0, 0.3581, 0.5829]], "relaxed_in": "r²SCAN", "starting_structure": "a calculated one from the Alexandria database"}, "ground_state": {"method": "r²SCAN", "program": "our DFT code", "energy_above_hull_meV_per_atom": 65, "magnetic_order": "ferrimagnetic", "kind_of_order_is_decided_in_this_method": false}, "notes_on_the_results": {"notes": ["In 10²¹ V/m², Vzz comes out as −7.13 (asymmetry 0.75) at Pu. That isn't given as a value, since the f shell may be partly filled, and this calculation can't be relied on for which of its orbitals are filled.", "By Löwdin's projections, S1's p orbital along the axis of Vzz holds 1.53 electrons, and the two across it 1.58 each on average; S2's p orbital along the axis of Vzz holds 1.52 electrons, and the two across it 1.58 each on average. These counts move charge from anions to cations, so they compare only between sites with like neighbours, and to about 0.03 electron. In our tests an imbalance of under 0.2 electron followed the gradient poorly.", "At Ca and Ni, a coarser mesh of k-points may change the gradient by up to a quarter, or by 0.04 × 10²¹ V/m² where it is small.", "Where the asymmetry is near 1, Vzz's sign and axis say little.", "The remaining notes are on the crystal's structure and ground state.", "The magnetic order is undecided, since the lowest states are too close to rank with confidence.", "Spin–orbit coupling takes the ground state's density of states at the Fermi level from 0.57 to 0.69 per eV per atom."]}, "run_times": {"this_property": ["Our DFT code, r²SCAN single point with electric field gradients, 2 runs (12 atoms, spin-polarised): 2.3 min (800 k-points) and 2.5 min (432 k-points) on 16 vCPUs (Intel Xeon).", "Our DFT code, r²SCAN single point (12 atoms, 432 k-points, spin-polarised): 93 s on 16 vCPUs (Intel Xeon).", "Together these used 1.7 vCPU-hours."]}}